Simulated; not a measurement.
{"formula": "WCrMn", "space_group": "Imma", "property": "relaxed structure and formation energy", "method": {"name": "r²SCAN", "program": "dft", "known_error": "On magnetic metals in our tests, it missed measured formation enthalpies by 0.08 eV per atom and volumes by 2% on average. Its competing phases and elements may have used any of our builds. Put on one zero, their energies agreed within 0.13 meV per atom in nine of ten, but about one magnetic run in fifty ended in another state."}, "notes": ["A learned potential took the relaxation's first steps, and DFT finished it. No distortion of lower symmetry was looked for, except any that an order of spins or orbitals brings, so the crystal may be unstable against one.", "The values with spin–orbit coupling rest on a further run, with no atom moved and the spins started along c. All the others leave it out.", "The hull is built from a list of measured and predicted phases of these elements, in the same method. Most of those were relaxed by a learned potential and then loosely by DFT, which in a few left the potential's cell as it was.", "In our tests the cohesive energies of 22 transition metals missed by 0.4 eV per atom on average, and a compound carries its elements' errors in proportion.", "The states at the Fermi level are averaged over about 0.1 eV.", "The formation energy is relative to bcc W, antiferromagnetic bcc Cr and antiferromagnetic δ-Mn (lower in r²SCAN than its usual form).", "Our list of phases has no other structure of this formula, so none was compared.", "r²SCAN puts the magnetic metals Cr, Fe and Co too low in energy beside many of their compounds, so one that has been made can seem unstable, most of all where that element is among its competing phases. In our tests, the formation energies of CoSb, Co₂P, Zr₂Co, HfCo₂, FeGe, FeSi and Cr₃Si lay about 0.1 to 0.2 eV per atom above measured ones, but those of Pt's alloys with Cr or Fe (CrPt₃, FePt, FePt₃ and Fe₃Pt) lay about as far below.", "A non-collinear magnetic order, of which none was calculated, may be lower.", "r²SCAN can give a metal moments that are too large, or that the real one lacks, and can choose the wrong order."], "caution": "Some of these results are doubtful; see the notes after them.", "structure": {"cell": {"a": 4.706, "b": 4.866, "c": 6.743}, "sites": [["W", "4e", 0, 0.25, 0.6252], ["Cr", "4c", 0.25, 0.25, 0.25], ["Mn", "4a", 0, 0, 0]], "relaxed_in": "r²SCAN", "before_relaxation": {"source": "a calculated one from the Alexandria database", "space_group": "Imma", "cell": {"a": 4.739, "b": 4.842, "c": 6.696}, "sites": [["W", "4e", 0, 0.25, 0.6227], ["Cr", "4c", 0.25, 0.25, 0.25], ["Mn", "4a", 0, 0, 0]]}}, "values": {"formation_energy_eV_per_atom": 0.201, "energy_above_hull_meV_per_atom": 201, "cohesive_energy_eV_per_atom": 4.69, "band_gap_eV": 0.0, "states_at_fermi_level_per_eV_per_atom": 0.98, "unenhanced_sommerfeld_coefficient_mJ_per_K2_per_mol_of_atoms": 2.31, "density_g_per_cm3": 12.51, "volume_Å3_per_atom": 12.87, "magnetic_order": "antiferromagnetic", "kind_of_order_is_decided_in_this_method": true, "net_moment_μB_per_formula_unit": 0.0, "formation_energy_with_spin_orbit_eV_per_atom": 0.204, "band_gap_with_spin_orbit_eV": 0.0, "states_at_fermi_level_with_spin_orbit_per_eV_per_atom": 0.96, "dimensions_of_bonding": 3, "is_polar": false, "nearest_neighbours_Å": {"Cr–Cr": 2.35, "Cr–Mn": 2.39, "W–Mn": 2.78}, "neighbours": {"W": "6 Mn (4 at 2.78 and 2 at 2.80 Å), 6 Cr (2 at 2.79 and 4 at 2.83 Å) and 4 W (2 at 2.89 and 2 at 2.96 Å)", "Cr": "2 Cr at 2.35 Å, 4 Mn at 2.39 Å and 6 W (2 at 2.79 and 4 at 2.83 Å) [icosahedron]", "Mn": "4 Cr at 2.39 Å, 2 Mn at 2.43 Å and 6 W (4 at 2.78 and 2 at 2.80 Å) [icosahedron]"}, "lowest_mixture_of_other_formulas": [{"formula": "Cr", "share_of_atoms": 0.333}, {"formula": "Mn", "share_of_atoms": 0.333}, {"formula": "W", "share_of_atoms": 0.333}], "energy_above_that_mixture_meV_per_atom": 201}, "notes_on_the_results": {"notes": ["In its magnetic order, a distortion strains the crystal by up to 0.8%, which is averaged out in the structure that is given."]}, "run_times": {"relaxation_and_ground_state": ["The learned potential PET-OMat, first guess at the structure, which DFT may not use (6 atoms): 10 s on 4 vCPUs (AMD EPYC).", "r²SCAN single point, 3 runs (6 atoms, spin-polarised): from 21 s (5×5×5 k-mesh) to 59 s (384 k-points, light settings) on 4 vCPUs (AMD EPYC), summing to 2.0 min.", "r²SCAN relaxation, 6 runs (spin-polarised): from 11 s (6 atoms, 432 k-points, 8 steps) to 30 s (12 atoms, 256 k-points, 5 steps) on 16 vCPUs (AMD EPYC), summing to 2.0 min.", "r²SCAN single point, 14 runs: from 9 s (6 atoms, 432 k-points, light settings) to 55 s (12 atoms, 216 k-points, spin-polarised, light settings) on 4 vCPUs (AMD EPYC), summing to 7.1 min.", "r²SCAN single point, 6 runs (spin-polarised): from 9 s (6 atoms, 7×7×7 k-mesh, light settings) to 31 s (12 atoms, 576 k-points) on 16 vCPUs (AMD EPYC), summing to 1.8 min.", "r²SCAN single point with band energies (12 atoms, 576 k-points, bands at 392 k-points, spin-polarised): 53 s on 16 vCPUs (AMD EPYC).", "r²SCAN single point with density of states (12 atoms, 108 k-points, 864-point k-mesh for the density of states, spin-polarised): 19 s on 16 vCPUs (AMD EPYC).", "r²SCAN+SOC single point with density of states (12 atoms, 108 k-points, 864-point k-mesh for the density of states): 66 s on 16 vCPUs (AMD EPYC).", "Together these used 2.3 vCPU-hours."]}}